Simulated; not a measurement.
{"material": "amorphous Zn₆₅In₂₅Al₁₀ oxide", "nominal_atomic_percent": {"Al": 4.6, "In": 11.49, "O": 54.02, "Zn": 29.89}, "how_its_cells_were_made": "The learned potential PET-MAD-S 1.6 cooled 6 melts of about 100 atoms (starting temperature 2700 to 3400 K) at 60 to 75 K/ps, with its pressure corrected to DFT's, to 45% of their starting temperature, and then to 300 K in a few ps. VASP, in r²SCAN+rVV10 without spin, then relaxed each glass's atoms and volume at 0 K. Springs kept the hot anions from pairing. So fast a quench leaves more disorder than a real glass has, and the composition may really crystallise or unmix.", "cell": "Number 2 of 6. One cell's values scatter about the glass's.", "atoms_in_the_cell": {"Al": 4, "In": 12, "O": 54, "Zn": 30}, "structure": {"method": "A learned potential's quench, last relaxed in r²SCAN+rVV10 by our DFT code.", "cubic_cell_side_angstrom": 10.812, "positions_angstrom": {"Al": [[4.85, 6.29, 4.52], [2.76, 3.11, 9.3], [8.65, 5.36, 8.23], [4.54, 3.85, 6.76]], "In": [[7.51, 10.39, 6.63], [1.82, 2.14, 6.3], [0.44, 2.37, 3.16], [4.92, 9.27, 8.35], [10.79, 7.6, 10.12], [1.48, 5.11, 4.7], [5.71, 5.2, 9.31], [2.77, 9.34, 5.21], [10.15, 2.25, 8.68], [1.71, 0.04, 0.07], [7.36, 4.05, 2.74], [5.51, 9.2, 3.5]], "O": [[3.16, 9.68, 9.76], [4.07, 10.74, 4.38], [3.84, 7.88, 4.04], [5.84, 3.61, 7.95], [1.74, 1.01, 2.06], [0.81, 8.83, 5.15], [5.6, 0.29, 7.41], [2.14, 2.92, 4.44], [0.53, 9.22, 0.69], [8.06, 0.15, 1.5], [9.05, 8.82, 10.12], [2.91, 1.8, 10.43], [10.07, 6.33, 8.19], [5.68, 5.14, 3.31], [6.3, 7.42, 4.7], [0.88, 6.61, 3.19], [0.63, 0.58, 9.13], [9.48, 9.98, 6.86], [8.88, 3.88, 9.14], [4.48, 6.83, 8.86], [5.94, 9.21, 10.15], [4.73, 10.25, 1.74], [0.51, 8.67, 8.36], [10.52, 4.19, 4.14], [10.04, 0.96, 4.2], [6.85, 10.57, 4.59], [1.82, 0.13, 6.42], [3.86, 4.26, 10.11], [8.55, 5.75, 3.05], [1.47, 6.15, 9.89], [1.78, 5.87, 6.59], [9.35, 7.16, 5.41], [3.32, 5.41, 3.82], [7.9, 5.23, 6.65], [9.12, 8.93, 2.99], [3.42, 8.67, 7.05], [3.82, 7.08, 1.12], [9.94, 5.9, 0.48], [7.84, 1.74, 6.84], [4.29, 2.58, 2.15], [1.04, 3.59, 9.21], [6.9, 8.54, 7.52], [0.99, 3.81, 1.66], [8.67, 0.96, 9.39], [7.93, 3.33, 4.57], [8.68, 3.25, 1.37], [7.52, 6.18, 9.32], [6.39, 8.0, 1.97], [5.01, 2.84, 5.4], [4.64, 5.52, 6.17], [6.33, 4.75, 0.58], [10.69, 2.68, 6.71], [6.27, 1.68, 10.49], [3.14, 3.13, 7.57]], "Zn": [[3.26, 6.28, 10.29], [6.31, 10.69, 0.59], [8.44, 10.77, 3.41], [0.89, 5.3, 8.15], [7.03, 3.46, 6.26], [4.17, 3.64, 3.75], [10.48, 7.96, 3.89], [3.41, 6.73, 7.2], [2.67, 6.95, 2.65], [5.27, 0.93, 5.54], [10.47, 7.87, 6.83], [7.47, 7.2, 6.21], [0.53, 4.64, 10.79], [7.8, 7.49, 3.18], [9.24, 2.24, 5.49], [6.78, 1.68, 8.59], [1.94, 9.88, 8.15], [5.16, 3.01, 0.45], [10.8, 10.54, 5.6], [9.86, 10.15, 8.85], [9.03, 5.22, 4.96], [8.37, 4.79, 0.08], [8.24, 1.72, 0.32], [7.42, 8.12, 9.47], [9.42, 9.52, 1.12], [3.63, 0.75, 2.65], [5.6, 6.29, 1.63], [10.35, 5.41, 2.35], [2.54, 2.78, 1.26], [4.28, 8.86, 0.42]]}}, "density": {"method": "The volume that VASP's r²SCAN+rVV10 gave after the learned potential's quench.", "known_error": "It was 4% from the measured density (root mean square) in 45 oxide glasses and dense films.", "g_per_cm3": 5.66}, "thermal_conductivity": {"method": "Calculated by the harmonic theory of Allen and Feldman, in r²SCAN+rVV10 without spin, by our plane-wave PAW DFT code. That relaxed the cell's atoms again at its volume, to 0.003 eV/Å, and found its force constants by perturbation theory, at 500 eV and Γ. They were interpolated to 4×4×4 wavevectors, with the long-ranged forces of the Born charges. A mode's diffusivity sums its couplings to the others by the heat flux, and we gave that sum's delta function a Gaussian's standard deviation of 0.99 meV, which is four spacings of the lower half of the modes. The modes have Bose–Einstein statistics, and the structure is frozen at every temperature. Anharmonicity, the long free paths of sound waves, any electrons' heat and a film's interfaces are left out.", "known_error": "It usually reads low, and it failed its check on films. For about 55 bulk oxide glasses at room temperature, it gave a median 0.8 of the measured value, and 0.65 to 1.1 for eight in ten. About a quarter of those were measured as diffusivities, which we multiplied by our own heat capacities. For 19 oxide and nitride films the median was 0.8 too, but that range was 0.5 to 1.6, and it predicted the changes between one laboratory's films no better than assuming none. In–Zn and In–Ga–Zn oxides read 0.45 to 0.75, and no oxide of Hf or Zr could be checked. Other temperatures are nearly unchecked, and the cold values can be much lower still, as Si₃N₄'s was at 100 K.", "at_300_k_w_per_m_k": 0.724, "along_x_y_and_z_at_300_k_w_per_m_k": [0.746, 0.693, 0.733], "by_temperature_w_per_m_k": {"100 K": 0.432, "150 K": 0.554, "200 K": 0.635, "250 K": 0.688, "300 K": 0.724, "400 K": 0.767, "500 K": 0.79, "600 K": 0.803}}, "dielectric_response": {"method": "Perturbation theory in r²SCAN+rVV10 by our DFT code, on a shifted 2×2×2 mesh, with the ions' part from the harmonic modes at Γ. One soft mode can dominate that part in a cell.", "known_error": "These weren't themselves checked against measurements. In 356 oxide cells both constants were a median 2% above those of a method in VASP, whose static constant erred by about 25% against measured oxides. That one was 1.6 to 1.8 times too high for five of nine films with much La or Zr, and only 0.4 to 0.6 of the four highest measured constants, those of Nb₂O₅, SrTa₂O₆, LaLuO₃ and a bismuth borate.", "electronic_dielectric_constant": 4.19, "static_dielectric_constant": 12.0, "mean_born_charges_e": {"Al": 2.7, "In": 3.11, "O": -2.06, "Zn": 2.1}}, "run_times": ["r²SCAN+rVV10 relaxation, perturbation theory with a field and Allen–Feldman sums in our DFT code (100 atoms): 688 s on 16 vCPUs (AMD EPYC)."]}